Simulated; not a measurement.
{"series": "Protons in whole cells of amorphous In–Ga–Sn–Zn oxides in which Sn is 1/6 of the cations and Zn 1/3", "what_changes": "how much of the rest is Ga, in place of In, with the O that keeps every cation fully oxidised, and the cells' size and rate of cooling where the members' names differ in them. Size alone can do as much as a cation, since In-rich cells of 60 metal atoms quenched 2 to 3% denser than those of 72. Films of In, Ga and Zn alone, but for In₂O₃ in its smaller cells, were quenched by another version of the learned potential", "about": "These values are gathered from the members' own records, and the series may have further members that aren't given here. A pair of members is compared in the methods that have both. The methods disagree on it if two put it in opposite orders, each by more than any stated margin, and it's otherwise too close to tell if one is within that margin. Signs are counted likewise. A percentage is null where the mean size is within the margin. Agreement between methods doesn't show that they're right.", "quantities": [{"quantity": "the mean over cells of the level (+1/−1) between a cell's lowest forms, with H⁻ alone at −1, from the conduction edge, in eV", "methods_and_checks": ["Plane-wave PAW DFT, in periodic amorphous cells of 52 to 72 metal atoms that a learned potential quenched and r²SCAN relaxed. r²SCAN found the structures, and the hybrids are single points there. DD-PBE0 has 1/ε∞ of exact exchange, and HISS is a double range-separated hybrid. \"HSE06, relaxed\" is no single point, but has each structure converged again in HSE06. The hybrids ran only at each cell's weightiest sites and saddles, of which there are mostly 10 to 25. The film wasn't annealed about the proton. At −1, H may be H⁻ on metal, or a hydroxyl beside two electrons that metals trap, which in In–Ga–Zn oxides is usually the lower. The methods share their cells, so they can agree on a difference that is only the cells' scatter, and the margin is only about one standard error of a difference. A formation energy has the Fermi level at the same method's conduction edge, with the atoms at rest, counts O from ½O₂ and H from ½H₂, and has Kumagai and Oba's correction for a charge's images, as the mean over the cell's converged structures at that charge. The level is the Fermi level at which the lowest forms that were found at the two charges tie, wherever they lie in the cell. It's counted from that edge, so one in the gap is negative. Nothing that this method gives for defects in this film has been checked against measurements. Against six measured amorphous oxides with Sn or Mg, HSE06's gaps were on average 31% too narrow, and HISS's and DD-PBE0's 12 and 15% off (root mean squares). What follows is of the same method in oxides of In, Ga and Zn alone. We found no measured thermodynamic level or formation energy of this defect in an amorphous film, so those and their trends with composition are unchecked. r²SCAN and HSE06 make H a shallow donor in crystalline ZnO, In₂O₃ and β-Ga₂O₃, as H or muonium is observed to be, while DD-PBE0 and HISS put its (+1/−1) level 0.3 eV under β-Ga₂O₃'s conduction edge. In dense amorphous InGaZnO₄ each method makes the lowest H⁺ stabler than the lowest H⁻ up to the conduction edge, in all eight cells, and in HSE06 no neutral atom was stable at any of 58 sites, as measured carriers and muons imply. A hydroxyl beside two trapped electrons, which was searched after that check, is stabler than the cell's lowest H⁺ at the edge in one of them in DD-PBE0 and HISS, and in none in r²SCAN or HSE06. With no bar set, H⁻'s filled level there (at the 50 or so sites where it stood out from the valence band) was on average 27% shallower in HSE06 than a measured state that grows with H but may be OH's, and 3 to 6% deeper in HISS and DD-PBE0. Five of hydrogen's harmonic wavenumbers in crystalline ZnO and In₂O₃ were 5.3% from measured ones in r²SCAN (root mean square, with the stretches' anharmonicity taken out), which just misses our bar of 5%. HSE06's gap of amorphous InGaZnO₄ is 21% under measured ones, and DD-PBE0's and HISS's are 8 to 9% over."], "members": [{"member": "In:Sn:Zn = 3:1:2, in cells of 145 atoms, cooled at 30 K/ps", "note": "6 cells have it, and the standard error is about 0.04.", "r²SCAN": 1.34, "HSE06": 1.22, "DD-PBE0": 0.91, "HISS": 0.83, "HSE06, relaxed": 1.18}, {"member": "In:Ga:Sn:Zn = 2:1:1:2, in cells of 145 atoms, cooled at 30 K/ps", "note": "6 cells have it, and the standard error is about 0.08.", "r²SCAN": 1.24, "HSE06": 1.11, "DD-PBE0": 0.77, "HISS": 0.72, "HSE06, relaxed": 1.07}], "agreement": {"margin": 0.11, "all methods": {"on_each_member's_sign": {"agree": 2, "disagree": 0}, "on_each_pair's_order": {"agree": 0, "disagree": 0, "too_close_to_tell": 1}}, "HSE06 against r²SCAN": {"on_each_member's_sign": {"agree": 2, "disagree": 0}, "on_each_pair's_order": {"agree": 0, "disagree": 0, "too_close_to_tell": 1}, "mean_difference": -0.125, "mean_absolute_difference_as_percent_of_the_mean_size": 9.7, "mean_absolute_difference_in_changes_between_members_as_percent_of_their_mean_size": null}, "DD-PBE0 against r²SCAN": {"on_each_member's_sign": {"agree": 2, "disagree": 0}, "on_each_pair's_order": {"agree": 0, "disagree": 0, "too_close_to_tell": 1}, "mean_difference": -0.45, "mean_absolute_difference_as_percent_of_the_mean_size": 34.9, "mean_absolute_difference_in_changes_between_members_as_percent_of_their_mean_size": null}, "HISS against r²SCAN": {"on_each_member's_sign": {"agree": 2, "disagree": 0}, "on_each_pair's_order": {"agree": 0, "disagree": 0, "too_close_to_tell": 1}, "mean_difference": -0.515, "mean_absolute_difference_as_percent_of_the_mean_size": 39.9, "mean_absolute_difference_in_changes_between_members_as_percent_of_their_mean_size": null}, "HSE06, relaxed against r²SCAN": {"on_each_member's_sign": {"agree": 2, "disagree": 0}, "on_each_pair's_order": {"agree": 0, "disagree": 0, "too_close_to_tell": 1}, "mean_difference": -0.165, "mean_absolute_difference_as_percent_of_the_mean_size": 12.8, "mean_absolute_difference_in_changes_between_members_as_percent_of_their_mean_size": null}}}, {"quantity": "the mean over cells of the level (+1/−1) between a cell's lowest forms, with the lower of H⁻ and a hydroxyl beside two trapped electrons, from the conduction edge, in eV", "methods_and_checks": ["Plane-wave PAW DFT, in periodic amorphous cells of 52 to 72 metal atoms that a learned potential quenched and r²SCAN relaxed. r²SCAN found the structures, and the hybrids are single points there. DD-PBE0 has 1/ε∞ of exact exchange, and HISS is a double range-separated hybrid. \"HSE06, relaxed\" is no single point, but has each structure converged again in HSE06. The hybrids ran only at each cell's weightiest sites and saddles, of which there are mostly 10 to 25. The film wasn't annealed about the proton. At −1, H may be H⁻ on metal, or a hydroxyl beside two electrons that metals trap, which in In–Ga–Zn oxides is usually the lower. The methods share their cells, so they can agree on a difference that is only the cells' scatter, and the margin is only about one standard error of a difference. A formation energy has the Fermi level at the same method's conduction edge, with the atoms at rest, counts O from ½O₂ and H from ½H₂, and has Kumagai and Oba's correction for a charge's images, as the mean over the cell's converged structures at that charge. The level is the Fermi level at which the lowest forms that were found at the two charges tie, wherever they lie in the cell. It's counted from that edge, so one in the gap is negative. At −1, H was also searched throughout the cell as a hydroxyl beside two electrons that metals trap, mostly by drawing two metals together as the O between them made way, or by making room for a lone pair on any Sn, Sb or Ge. That search was at (¼, ¼, ¼), and passed over any form whose undoing left the glass itself lower. Each such form has its own correction for images. It had no hops, so how fast it arises is unknown. Nothing that this method gives for defects in this film has been checked against measurements. Against six measured amorphous oxides with Sn or Mg, HSE06's gaps were on average 31% too narrow, and HISS's and DD-PBE0's 12 and 15% off (root mean squares). What follows is of the same method in oxides of In, Ga and Zn alone. We found no measured thermodynamic level or formation energy of this defect in an amorphous film, so those and their trends with composition are unchecked. r²SCAN and HSE06 make H a shallow donor in crystalline ZnO, In₂O₃ and β-Ga₂O₃, as H or muonium is observed to be, while DD-PBE0 and HISS put its (+1/−1) level 0.3 eV under β-Ga₂O₃'s conduction edge. In dense amorphous InGaZnO₄ each method makes the lowest H⁺ stabler than the lowest H⁻ up to the conduction edge, in all eight cells, and in HSE06 no neutral atom was stable at any of 58 sites, as measured carriers and muons imply. A hydroxyl beside two trapped electrons, which was searched after that check, is stabler than the cell's lowest H⁺ at the edge in one of them in DD-PBE0 and HISS, and in none in r²SCAN or HSE06. With no bar set, H⁻'s filled level there (at the 50 or so sites where it stood out from the valence band) was on average 27% shallower in HSE06 than a measured state that grows with H but may be OH's, and 3 to 6% deeper in HISS and DD-PBE0. Five of hydrogen's harmonic wavenumbers in crystalline ZnO and In₂O₃ were 5.3% from measured ones in r²SCAN (root mean square, with the stretches' anharmonicity taken out), which just misses our bar of 5%. HSE06's gap of amorphous InGaZnO₄ is 21% under measured ones, and DD-PBE0's and HISS's are 8 to 9% over."], "members": [{"member": "In:Sn:Zn = 3:1:2, in cells of 145 atoms, cooled at 30 K/ps", "note": "6 cells have it, and the standard error is about 0.06. In 4 of those cells it rests on a trap that is shallow in r²SCAN, and half or more of such forms ionised in a larger cell of an In–Ga–Zn oxide.", "r²SCAN": 0.92, "HSE06": 0.76, "DD-PBE0": 0.45, "HISS": 0.44, "HSE06, relaxed": 0.72}, {"member": "In:Ga:Sn:Zn = 2:1:1:2, in cells of 145 atoms, cooled at 30 K/ps", "note": "6 cells have it, and the standard error is about 0.09. In 4 of those cells it rests on a trap that is shallow in r²SCAN, and half or more of such forms ionised in a larger cell of an In–Ga–Zn oxide.", "r²SCAN": 0.91, "HSE06": 0.72, "DD-PBE0": 0.38, "HISS": 0.37, "HSE06, relaxed": 0.67}], "agreement": {"margin": 0.13, "all methods": {"on_each_member's_sign": {"agree": 2, "disagree": 0}, "on_each_pair's_order": {"agree": 0, "disagree": 0, "too_close_to_tell": 1}}, "HSE06 against r²SCAN": {"on_each_member's_sign": {"agree": 2, "disagree": 0}, "on_each_pair's_order": {"agree": 0, "disagree": 0, "too_close_to_tell": 1}, "mean_difference": -0.175, "mean_absolute_difference_as_percent_of_the_mean_size": 19.1, "mean_absolute_difference_in_changes_between_members_as_percent_of_their_mean_size": null}, "DD-PBE0 against r²SCAN": {"on_each_member's_sign": {"agree": 2, "disagree": 0}, "on_each_pair's_order": {"agree": 0, "disagree": 0, "too_close_to_tell": 1}, "mean_difference": -0.5, "mean_absolute_difference_as_percent_of_the_mean_size": 54.6, "mean_absolute_difference_in_changes_between_members_as_percent_of_their_mean_size": null}, "HISS against r²SCAN": {"on_each_member's_sign": {"agree": 2, "disagree": 0}, "on_each_pair's_order": {"agree": 0, "disagree": 0, "too_close_to_tell": 1}, "mean_difference": -0.51, "mean_absolute_difference_as_percent_of_the_mean_size": 55.7, "mean_absolute_difference_in_changes_between_members_as_percent_of_their_mean_size": null}, "HSE06, relaxed against r²SCAN": {"on_each_member's_sign": {"agree": 2, "disagree": 0}, "on_each_pair's_order": {"agree": 0, "disagree": 0, "too_close_to_tell": 1}, "mean_difference": -0.22, "mean_absolute_difference_as_percent_of_the_mean_size": 24.0, "mean_absolute_difference_in_changes_between_members_as_percent_of_their_mean_size": null}}}, {"quantity": "the mean over cells of a cell's lowest formation energy at charge +1, with the Fermi level at the conduction edge, in eV", "methods_and_checks": ["Plane-wave PAW DFT, in periodic amorphous cells of 52 to 72 metal atoms that a learned potential quenched and r²SCAN relaxed. r²SCAN found the structures, and the hybrids are single points there. DD-PBE0 has 1/ε∞ of exact exchange, and HISS is a double range-separated hybrid. \"HSE06, relaxed\" is no single point, but has each structure converged again in HSE06. The hybrids ran only at each cell's weightiest sites and saddles, of which there are mostly 10 to 25. The film wasn't annealed about the proton. At −1, H may be H⁻ on metal, or a hydroxyl beside two electrons that metals trap, which in In–Ga–Zn oxides is usually the lower. The methods share their cells, so they can agree on a difference that is only the cells' scatter, and the margin is only about one standard error of a difference. A formation energy has the Fermi level at the same method's conduction edge, with the atoms at rest, counts O from ½O₂ and H from ½H₂, and has Kumagai and Oba's correction for a charge's images, as the mean over the cell's converged structures at that charge. The level is the Fermi level at which the lowest forms that were found at the two charges tie, wherever they lie in the cell. It's counted from that edge, so one in the gap is negative. Nothing that this method gives for defects in this film has been checked against measurements. Against six measured amorphous oxides with Sn or Mg, HSE06's gaps were on average 31% too narrow, and HISS's and DD-PBE0's 12 and 15% off (root mean squares). What follows is of the same method in oxides of In, Ga and Zn alone. We found no measured thermodynamic level or formation energy of this defect in an amorphous film, so those and their trends with composition are unchecked. r²SCAN and HSE06 make H a shallow donor in crystalline ZnO, In₂O₃ and β-Ga₂O₃, as H or muonium is observed to be, while DD-PBE0 and HISS put its (+1/−1) level 0.3 eV under β-Ga₂O₃'s conduction edge. In dense amorphous InGaZnO₄ each method makes the lowest H⁺ stabler than the lowest H⁻ up to the conduction edge, in all eight cells, and in HSE06 no neutral atom was stable at any of 58 sites, as measured carriers and muons imply. A hydroxyl beside two trapped electrons, which was searched after that check, is stabler than the cell's lowest H⁺ at the edge in one of them in DD-PBE0 and HISS, and in none in r²SCAN or HSE06. With no bar set, H⁻'s filled level there (at the 50 or so sites where it stood out from the valence band) was on average 27% shallower in HSE06 than a measured state that grows with H but may be OH's, and 3 to 6% deeper in HISS and DD-PBE0. Five of hydrogen's harmonic wavenumbers in crystalline ZnO and In₂O₃ were 5.3% from measured ones in r²SCAN (root mean square, with the stretches' anharmonicity taken out), which just misses our bar of 5%. HSE06's gap of amorphous InGaZnO₄ is 21% under measured ones, and DD-PBE0's and HISS's are 8 to 9% over."], "members": [{"member": "In:Sn:Zn = 3:1:2, in cells of 145 atoms, cooled at 30 K/ps", "note": "6 cells have it, and the standard error is about 0.04.", "r²SCAN": -1.47, "HSE06": -1.33, "DD-PBE0": -1.03, "HISS": -1.01, "HSE06, relaxed": -1.3}, {"member": "In:Ga:Sn:Zn = 2:1:1:2, in cells of 145 atoms, cooled at 30 K/ps", "note": "6 cells have it, and the standard error is about 0.09.", "r²SCAN": -1.36, "HSE06": -1.24, "DD-PBE0": -0.91, "HISS": -0.95, "HSE06, relaxed": -1.2}], "agreement": {"margin": 0.12, "all methods": {"on_each_member's_sign": {"agree": 2, "disagree": 0}, "on_each_pair's_order": {"agree": 0, "disagree": 0, "too_close_to_tell": 1}}, "HSE06 against r²SCAN": {"on_each_member's_sign": {"agree": 2, "disagree": 0}, "on_each_pair's_order": {"agree": 0, "disagree": 0, "too_close_to_tell": 1}, "mean_difference": 0.13, "mean_absolute_difference_as_percent_of_the_mean_size": 9.2, "mean_absolute_difference_in_changes_between_members_as_percent_of_their_mean_size": null}, "DD-PBE0 against r²SCAN": {"on_each_member's_sign": {"agree": 2, "disagree": 0}, "on_each_pair's_order": {"agree": 0, "disagree": 0, "too_close_to_tell": 1}, "mean_difference": 0.445, "mean_absolute_difference_as_percent_of_the_mean_size": 31.4, "mean_absolute_difference_in_changes_between_members_as_percent_of_their_mean_size": null}, "HISS against r²SCAN": {"on_each_member's_sign": {"agree": 2, "disagree": 0}, "on_each_pair's_order": {"agree": 0, "disagree": 0, "too_close_to_tell": 1}, "mean_difference": 0.435, "mean_absolute_difference_as_percent_of_the_mean_size": 30.7, "mean_absolute_difference_in_changes_between_members_as_percent_of_their_mean_size": null}, "HSE06, relaxed against r²SCAN": {"on_each_member's_sign": {"agree": 2, "disagree": 0}, "on_each_pair's_order": {"agree": 0, "disagree": 0, "too_close_to_tell": 1}, "mean_difference": 0.165, "mean_absolute_difference_as_percent_of_the_mean_size": 11.7, "mean_absolute_difference_in_changes_between_members_as_percent_of_their_mean_size": null}}}, {"quantity": "the mean over cells of a cell's lowest formation energy at charge −1 as H⁻, with the Fermi level at the conduction edge, in eV", "methods_and_checks": ["Plane-wave PAW DFT, in periodic amorphous cells of 52 to 72 metal atoms that a learned potential quenched and r²SCAN relaxed. r²SCAN found the structures, and the hybrids are single points there. DD-PBE0 has 1/ε∞ of exact exchange, and HISS is a double range-separated hybrid. \"HSE06, relaxed\" is no single point, but has each structure converged again in HSE06. The hybrids ran only at each cell's weightiest sites and saddles, of which there are mostly 10 to 25. The film wasn't annealed about the proton. At −1, H may be H⁻ on metal, or a hydroxyl beside two electrons that metals trap, which in In–Ga–Zn oxides is usually the lower. The methods share their cells, so they can agree on a difference that is only the cells' scatter, and the margin is only about one standard error of a difference. A formation energy has the Fermi level at the same method's conduction edge, with the atoms at rest, counts O from ½O₂ and H from ½H₂, and has Kumagai and Oba's correction for a charge's images, as the mean over the cell's converged structures at that charge. The level is the Fermi level at which the lowest forms that were found at the two charges tie, wherever they lie in the cell. It's counted from that edge, so one in the gap is negative. Nothing that this method gives for defects in this film has been checked against measurements. Against six measured amorphous oxides with Sn or Mg, HSE06's gaps were on average 31% too narrow, and HISS's and DD-PBE0's 12 and 15% off (root mean squares). What follows is of the same method in oxides of In, Ga and Zn alone. We found no measured thermodynamic level or formation energy of this defect in an amorphous film, so those and their trends with composition are unchecked. r²SCAN and HSE06 make H a shallow donor in crystalline ZnO, In₂O₃ and β-Ga₂O₃, as H or muonium is observed to be, while DD-PBE0 and HISS put its (+1/−1) level 0.3 eV under β-Ga₂O₃'s conduction edge. In dense amorphous InGaZnO₄ each method makes the lowest H⁺ stabler than the lowest H⁻ up to the conduction edge, in all eight cells, and in HSE06 no neutral atom was stable at any of 58 sites, as measured carriers and muons imply. A hydroxyl beside two trapped electrons, which was searched after that check, is stabler than the cell's lowest H⁺ at the edge in one of them in DD-PBE0 and HISS, and in none in r²SCAN or HSE06. With no bar set, H⁻'s filled level there (at the 50 or so sites where it stood out from the valence band) was on average 27% shallower in HSE06 than a measured state that grows with H but may be OH's, and 3 to 6% deeper in HISS and DD-PBE0. Five of hydrogen's harmonic wavenumbers in crystalline ZnO and In₂O₃ were 5.3% from measured ones in r²SCAN (root mean square, with the stretches' anharmonicity taken out), which just misses our bar of 5%. HSE06's gap of amorphous InGaZnO₄ is 21% under measured ones, and DD-PBE0's and HISS's are 8 to 9% over."], "members": [{"member": "In:Sn:Zn = 3:1:2, in cells of 145 atoms, cooled at 30 K/ps", "note": "6 cells have it, and the standard error is about 0.04.", "r²SCAN": 1.22, "HSE06": 1.1, "DD-PBE0": 0.79, "HISS": 0.64, "HSE06, relaxed": 1.06}, {"member": "In:Ga:Sn:Zn = 2:1:1:2, in cells of 145 atoms, cooled at 30 K/ps", "note": "6 cells have it, and the standard error is about 0.14.", "r²SCAN": 1.12, "HSE06": 0.98, "DD-PBE0": 0.63, "HISS": 0.48, "HSE06, relaxed": 0.94}], "agreement": {"margin": 0.2, "all methods": {"on_each_member's_sign": {"agree": 2, "disagree": 0}, "on_each_pair's_order": {"agree": 0, "disagree": 0, "too_close_to_tell": 1}}, "HSE06 against r²SCAN": {"on_each_member's_sign": {"agree": 2, "disagree": 0}, "on_each_pair's_order": {"agree": 0, "disagree": 0, "too_close_to_tell": 1}, "mean_difference": -0.13, "mean_absolute_difference_as_percent_of_the_mean_size": 11.1, "mean_absolute_difference_in_changes_between_members_as_percent_of_their_mean_size": null}, "DD-PBE0 against r²SCAN": {"on_each_member's_sign": {"agree": 2, "disagree": 0}, "on_each_pair's_order": {"agree": 0, "disagree": 0, "too_close_to_tell": 1}, "mean_difference": -0.46, "mean_absolute_difference_as_percent_of_the_mean_size": 39.3, "mean_absolute_difference_in_changes_between_members_as_percent_of_their_mean_size": null}, "HISS against r²SCAN": {"on_each_member's_sign": {"agree": 2, "disagree": 0}, "on_each_pair's_order": {"agree": 0, "disagree": 0, "too_close_to_tell": 1}, "mean_difference": -0.61, "mean_absolute_difference_as_percent_of_the_mean_size": 52.1, "mean_absolute_difference_in_changes_between_members_as_percent_of_their_mean_size": null}, "HSE06, relaxed against r²SCAN": {"on_each_member's_sign": {"agree": 2, "disagree": 0}, "on_each_pair's_order": {"agree": 0, "disagree": 0, "too_close_to_tell": 1}, "mean_difference": -0.17, "mean_absolute_difference_as_percent_of_the_mean_size": 14.5, "mean_absolute_difference_in_changes_between_members_as_percent_of_their_mean_size": null}}}, {"quantity": "the mean over cells of the long-range barrier at charge +1, in eV", "methods_and_checks": ["Plane-wave PAW DFT, in periodic amorphous cells of 52 to 72 metal atoms that a learned potential quenched and r²SCAN relaxed. r²SCAN found the structures, and the hybrids are single points there. DD-PBE0 has 1/ε∞ of exact exchange, and HISS is a double range-separated hybrid. \"HSE06, relaxed\" is no single point, but has each structure converged again in HSE06. The hybrids ran only at each cell's weightiest sites and saddles, of which there are mostly 10 to 25. The film wasn't annealed about the proton. At −1, H may be H⁻ on metal, or a hydroxyl beside two electrons that metals trap, which in In–Ga–Zn oxides is usually the lower. The methods share their cells, so they can agree on a difference that is only the cells' scatter, and the margin is only about one standard error of a difference. D is the diffusivity of one defect of charge +1 on a cell's network of hops, and the barrier is that of the lowest way across it. D at the edge is for the Fermi level at the conduction edge, if the proton freely becomes the cell's lowest hydride or, where that was searched, its lowest hydroxyl beside two trapped electrons, which are assumed not to move. It counts H's own three modes in each. A hydride can in fact hop, which may raise it by several decades where the (+1/−1) level is in the gap, while a lower form at −1 would lower it. Nothing that this method gives for defects in this film has been checked against measurements. Against six measured amorphous oxides with Sn or Mg, HSE06's gaps were on average 31% too narrow, and HISS's and DD-PBE0's 12 and 15% off (root mean squares). What follows is of the same method in oxides of In, Ga and Zn alone. For H⁺ in crystalline In₂O₃, HSE06's diffusivity at 450 °C was 6 times the measured one, within our bar of 30 times, but its activation energy was 44% (0.21 eV) too high, which misses our bar of 25%. In amorphous InGaZnO₄, HSE06's diffusivity (a geometric mean of eight cells) was off from four measured ones by a factor of 12 (from the logarithms' root mean square), within the bar of 30, being about 12 times too low at 100 °C and 19 times too high at 400. Its activation energy was 54% (0.44 eV) over the slope through those four, which misses the bar of 25%, and the other methods' were 46 to 68% over. The search was widened after the first comparison, in which HSE06 had a factor of 14 and 61%. The four are from one study, by way of a later paper's figure, of films rich in H whose ratio we took to be 1:1:1, and don't lie on one line: deuterium's slope up to 200 °C is 0.89 eV, and H's from 300 °C is 1.29. In crystalline ZnO, where we set no bar as measured slopes disagree, HSE06's diffusivity at 300 °C was about 85 times two measured ones, which traps may lower. Models of films' anneals and transistors' drift that were built on like calculations have missed their tests against measurements."], "members": [{"member": "In:Sn:Zn = 3:1:2, in cells of 145 atoms, cooled at 30 K/ps", "note": "6 cells have it, and the standard error is about 0.04.", "r²SCAN": 1.16, "HSE06": 1.18, "DD-PBE0": 1.19, "HISS": 1.24, "HSE06, relaxed": 1.18}, {"member": "In:Ga:Sn:Zn = 2:1:1:2, in cells of 145 atoms, cooled at 30 K/ps", "note": "6 cells have it, and the standard error is about 0.08.", "r²SCAN": 1.3, "HSE06": 1.39, "DD-PBE0": 1.4, "HISS": 1.51, "HSE06, relaxed": 1.38}], "agreement": {"margin": 0.11, "all methods": {"on_each_member's_sign": {"agree": 2, "disagree": 0}, "on_each_pair's_order": {"agree": 1, "disagree": 0}}, "HSE06 against r²SCAN": {"on_each_member's_sign": {"agree": 2, "disagree": 0}, "on_each_pair's_order": {"agree": 1, "disagree": 0}, "mean_difference": 0.055, "mean_absolute_difference_as_percent_of_the_mean_size": 4.5, "mean_absolute_difference_in_changes_between_members_as_percent_of_their_mean_size": 50.0}, "DD-PBE0 against r²SCAN": {"on_each_member's_sign": {"agree": 2, "disagree": 0}, "on_each_pair's_order": {"agree": 1, "disagree": 0}, "mean_difference": 0.065, "mean_absolute_difference_as_percent_of_the_mean_size": 5.3, "mean_absolute_difference_in_changes_between_members_as_percent_of_their_mean_size": 50.0}, "HISS against r²SCAN": {"on_each_member's_sign": {"agree": 2, "disagree": 0}, "on_each_pair's_order": {"agree": 1, "disagree": 0}, "mean_difference": 0.145, "mean_absolute_difference_as_percent_of_the_mean_size": 11.8, "mean_absolute_difference_in_changes_between_members_as_percent_of_their_mean_size": 92.9}, "HSE06, relaxed against r²SCAN": {"on_each_member's_sign": {"agree": 2, "disagree": 0}, "on_each_pair's_order": {"agree": 1, "disagree": 0}, "mean_difference": 0.05, "mean_absolute_difference_as_percent_of_the_mean_size": 4.1, "mean_absolute_difference_in_changes_between_members_as_percent_of_their_mean_size": 42.9}}}, {"quantity": "the mean over cells of the formation energy at charge +1 at the top of the lowest way of hops across a cell, with the Fermi level at the conduction edge, in eV", "methods_and_checks": ["Plane-wave PAW DFT, in periodic amorphous cells of 52 to 72 metal atoms that a learned potential quenched and r²SCAN relaxed. r²SCAN found the structures, and the hybrids are single points there. DD-PBE0 has 1/ε∞ of exact exchange, and HISS is a double range-separated hybrid. \"HSE06, relaxed\" is no single point, but has each structure converged again in HSE06. The hybrids ran only at each cell's weightiest sites and saddles, of which there are mostly 10 to 25. The film wasn't annealed about the proton. At −1, H may be H⁻ on metal, or a hydroxyl beside two electrons that metals trap, which in In–Ga–Zn oxides is usually the lower. The methods share their cells, so they can agree on a difference that is only the cells' scatter, and the margin is only about one standard error of a difference. A formation energy has the Fermi level at the same method's conduction edge, with the atoms at rest, counts O from ½O₂ and H from ½H₂, and has Kumagai and Oba's correction for a charge's images, as the mean over the cell's converged structures at that charge. The level is the Fermi level at which the lowest forms that were found at the two charges tie, wherever they lie in the cell. It's counted from that edge, so one in the gap is negative. Nothing that this method gives for defects in this film has been checked against measurements. Against six measured amorphous oxides with Sn or Mg, HSE06's gaps were on average 31% too narrow, and HISS's and DD-PBE0's 12 and 15% off (root mean squares). What follows is of the same method in oxides of In, Ga and Zn alone. For H⁺ in crystalline In₂O₃, HSE06's diffusivity at 450 °C was 6 times the measured one, within our bar of 30 times, but its activation energy was 44% (0.21 eV) too high, which misses our bar of 25%. In amorphous InGaZnO₄, HSE06's diffusivity (a geometric mean of eight cells) was off from four measured ones by a factor of 12 (from the logarithms' root mean square), within the bar of 30, being about 12 times too low at 100 °C and 19 times too high at 400. Its activation energy was 54% (0.44 eV) over the slope through those four, which misses the bar of 25%, and the other methods' were 46 to 68% over. The search was widened after the first comparison, in which HSE06 had a factor of 14 and 61%. The four are from one study, by way of a later paper's figure, of films rich in H whose ratio we took to be 1:1:1, and don't lie on one line: deuterium's slope up to 200 °C is 0.89 eV, and H's from 300 °C is 1.29. In crystalline ZnO, where we set no bar as measured slopes disagree, HSE06's diffusivity at 300 °C was about 85 times two measured ones, which traps may lower. Models of films' anneals and transistors' drift that were built on like calculations have missed their tests against measurements."], "members": [{"member": "In:Sn:Zn = 3:1:2, in cells of 145 atoms, cooled at 30 K/ps", "note": "6 cells have it, and the standard error is about 0.04.", "r²SCAN": -0.3, "HSE06": -0.15, "DD-PBE0": 0.16, "HISS": 0.22, "HSE06, relaxed": -0.12}, {"member": "In:Ga:Sn:Zn = 2:1:1:2, in cells of 145 atoms, cooled at 30 K/ps", "note": "6 cells have it, and the standard error is about 0.05.", "r²SCAN": -0.06, "HSE06": 0.15, "DD-PBE0": 0.49, "HISS": 0.56, "HSE06, relaxed": 0.19}], "agreement": {"margin": 0.08, "all methods": {"on_each_member's_sign": {"agree": 0, "disagree": 1, "too_close_to_tell": 1}, "on_each_pair's_order": {"agree": 1, "disagree": 0}}, "HSE06 against r²SCAN": {"on_each_member's_sign": {"agree": 1, "disagree": 0, "too_close_to_tell": 1}, "on_each_pair's_order": {"agree": 1, "disagree": 0}, "mean_difference": 0.18, "mean_absolute_difference_as_percent_of_the_mean_size": 100.0, "mean_absolute_difference_in_changes_between_members_as_percent_of_their_mean_size": 25.0}, "DD-PBE0 against r²SCAN": {"on_each_member's_sign": {"agree": 0, "disagree": 1, "too_close_to_tell": 1}, "on_each_pair's_order": {"agree": 1, "disagree": 0}, "mean_difference": 0.505, "mean_absolute_difference_as_percent_of_the_mean_size": 280.6, "mean_absolute_difference_in_changes_between_members_as_percent_of_their_mean_size": 37.5}, "HISS against r²SCAN": {"on_each_member's_sign": {"agree": 0, "disagree": 1, "too_close_to_tell": 1}, "on_each_pair's_order": {"agree": 1, "disagree": 0}, "mean_difference": 0.57, "mean_absolute_difference_as_percent_of_the_mean_size": 316.7, "mean_absolute_difference_in_changes_between_members_as_percent_of_their_mean_size": 41.7}, "HSE06, relaxed against r²SCAN": {"on_each_member's_sign": {"agree": 1, "disagree": 0, "too_close_to_tell": 1}, "on_each_pair's_order": {"agree": 1, "disagree": 0}, "mean_difference": 0.215, "mean_absolute_difference_as_percent_of_the_mean_size": 119.4, "mean_absolute_difference_in_changes_between_members_as_percent_of_their_mean_size": 29.2}}}, {"quantity": "the mean over cells of log10 of D, in cm²/s, at 300 °C", "methods_and_checks": ["Plane-wave PAW DFT, in periodic amorphous cells of 52 to 72 metal atoms that a learned potential quenched and r²SCAN relaxed. r²SCAN found the structures, and the hybrids are single points there. DD-PBE0 has 1/ε∞ of exact exchange, and HISS is a double range-separated hybrid. \"HSE06, relaxed\" is no single point, but has each structure converged again in HSE06. The hybrids ran only at each cell's weightiest sites and saddles, of which there are mostly 10 to 25. The film wasn't annealed about the proton. At −1, H may be H⁻ on metal, or a hydroxyl beside two electrons that metals trap, which in In–Ga–Zn oxides is usually the lower. The methods share their cells, so they can agree on a difference that is only the cells' scatter, and the margin is only about one standard error of a difference. D is the diffusivity of one defect of charge +1 on a cell's network of hops, and the barrier is that of the lowest way across it. D at the edge is for the Fermi level at the conduction edge, if the proton freely becomes the cell's lowest hydride or, where that was searched, its lowest hydroxyl beside two trapped electrons, which are assumed not to move. It counts H's own three modes in each. A hydride can in fact hop, which may raise it by several decades where the (+1/−1) level is in the gap, while a lower form at −1 would lower it. Nothing that this method gives for defects in this film has been checked against measurements. Against six measured amorphous oxides with Sn or Mg, HSE06's gaps were on average 31% too narrow, and HISS's and DD-PBE0's 12 and 15% off (root mean squares). What follows is of the same method in oxides of In, Ga and Zn alone. For H⁺ in crystalline In₂O₃, HSE06's diffusivity at 450 °C was 6 times the measured one, within our bar of 30 times, but its activation energy was 44% (0.21 eV) too high, which misses our bar of 25%. In amorphous InGaZnO₄, HSE06's diffusivity (a geometric mean of eight cells) was off from four measured ones by a factor of 12 (from the logarithms' root mean square), within the bar of 30, being about 12 times too low at 100 °C and 19 times too high at 400. Its activation energy was 54% (0.44 eV) over the slope through those four, which misses the bar of 25%, and the other methods' were 46 to 68% over. The search was widened after the first comparison, in which HSE06 had a factor of 14 and 61%. The four are from one study, by way of a later paper's figure, of films rich in H whose ratio we took to be 1:1:1, and don't lie on one line: deuterium's slope up to 200 °C is 0.89 eV, and H's from 300 °C is 1.29. In crystalline ZnO, where we set no bar as measured slopes disagree, HSE06's diffusivity at 300 °C was about 85 times two measured ones, which traps may lower. Models of films' anneals and transistors' drift that were built on like calculations have missed their tests against measurements."], "members": [{"member": "In:Sn:Zn = 3:1:2, in cells of 145 atoms, cooled at 30 K/ps", "note": "6 cells have it, and the standard error is about 0.3.", "r²SCAN": -11.6, "HSE06": -11.6, "DD-PBE0": -11.6, "HISS": -11.9, "HSE06, relaxed": -11.5}, {"member": "In:Ga:Sn:Zn = 2:1:1:2, in cells of 145 atoms, cooled at 30 K/ps", "note": "6 cells have it, and the standard error is about 0.6.", "r²SCAN": -12.0, "HSE06": -12.5, "DD-PBE0": -12.6, "HISS": -13.5, "HSE06, relaxed": -12.5}], "agreement": {"margin": 0.79, "all methods": {"on_each_member's_sign": {"agree": 2, "disagree": 0}, "on_each_pair's_order": {"agree": 0, "disagree": 0, "too_close_to_tell": 1}}, "HSE06 against r²SCAN": {"on_each_member's_sign": {"agree": 2, "disagree": 0}, "on_each_pair's_order": {"agree": 0, "disagree": 0, "too_close_to_tell": 1}, "mean_difference": -0.25, "mean_absolute_difference_as_percent_of_the_mean_size": 2.1, "mean_absolute_difference_in_changes_between_members_as_percent_of_their_mean_size": null}, "DD-PBE0 against r²SCAN": {"on_each_member's_sign": {"agree": 2, "disagree": 0}, "on_each_pair's_order": {"agree": 0, "disagree": 0, "too_close_to_tell": 1}, "mean_difference": -0.3, "mean_absolute_difference_as_percent_of_the_mean_size": 2.5, "mean_absolute_difference_in_changes_between_members_as_percent_of_their_mean_size": null}, "HISS against r²SCAN": {"on_each_member's_sign": {"agree": 2, "disagree": 0}, "on_each_pair's_order": {"agree": 0, "disagree": 0, "too_close_to_tell": 1}, "mean_difference": -0.9, "mean_absolute_difference_as_percent_of_the_mean_size": 7.6, "mean_absolute_difference_in_changes_between_members_as_percent_of_their_mean_size": null}, "HSE06, relaxed against r²SCAN": {"on_each_member's_sign": {"agree": 2, "disagree": 0}, "on_each_pair's_order": {"agree": 0, "disagree": 0, "too_close_to_tell": 1}, "mean_difference": -0.2, "mean_absolute_difference_as_percent_of_the_mean_size": 2.5, "mean_absolute_difference_in_changes_between_members_as_percent_of_their_mean_size": null}}}, {"quantity": "the mean over cells of log10 of D at the edge, in cm²/s, at 300 °C", "methods_and_checks": ["Plane-wave PAW DFT, in periodic amorphous cells of 52 to 72 metal atoms that a learned potential quenched and r²SCAN relaxed. r²SCAN found the structures, and the hybrids are single points there. DD-PBE0 has 1/ε∞ of exact exchange, and HISS is a double range-separated hybrid. \"HSE06, relaxed\" is no single point, but has each structure converged again in HSE06. The hybrids ran only at each cell's weightiest sites and saddles, of which there are mostly 10 to 25. The film wasn't annealed about the proton. At −1, H may be H⁻ on metal, or a hydroxyl beside two electrons that metals trap, which in In–Ga–Zn oxides is usually the lower. The methods share their cells, so they can agree on a difference that is only the cells' scatter, and the margin is only about one standard error of a difference. D is the diffusivity of one defect of charge +1 on a cell's network of hops, and the barrier is that of the lowest way across it. D at the edge is for the Fermi level at the conduction edge, if the proton freely becomes the cell's lowest hydride or, where that was searched, its lowest hydroxyl beside two trapped electrons, which are assumed not to move. It counts H's own three modes in each. A hydride can in fact hop, which may raise it by several decades where the (+1/−1) level is in the gap, while a lower form at −1 would lower it. Nothing that this method gives for defects in this film has been checked against measurements. Against six measured amorphous oxides with Sn or Mg, HSE06's gaps were on average 31% too narrow, and HISS's and DD-PBE0's 12 and 15% off (root mean squares). What follows is of the same method in oxides of In, Ga and Zn alone. For H⁺ in crystalline In₂O₃, HSE06's diffusivity at 450 °C was 6 times the measured one, within our bar of 30 times, but its activation energy was 44% (0.21 eV) too high, which misses our bar of 25%. In amorphous InGaZnO₄, HSE06's diffusivity (a geometric mean of eight cells) was off from four measured ones by a factor of 12 (from the logarithms' root mean square), within the bar of 30, being about 12 times too low at 100 °C and 19 times too high at 400. Its activation energy was 54% (0.44 eV) over the slope through those four, which misses the bar of 25%, and the other methods' were 46 to 68% over. The search was widened after the first comparison, in which HSE06 had a factor of 14 and 61%. The four are from one study, by way of a later paper's figure, of films rich in H whose ratio we took to be 1:1:1, and don't lie on one line: deuterium's slope up to 200 °C is 0.89 eV, and H's from 300 °C is 1.29. In crystalline ZnO, where we set no bar as measured slopes disagree, HSE06's diffusivity at 300 °C was about 85 times two measured ones, which traps may lower. Models of films' anneals and transistors' drift that were built on like calculations have missed their tests against measurements."], "members": [{"member": "In:Sn:Zn = 3:1:2, in cells of 145 atoms, cooled at 30 K/ps", "note": "6 cells have it, and the standard error is about 0.3.", "r²SCAN": -11.6, "HSE06": -11.6, "DD-PBE0": -11.6, "HISS": -11.9, "HSE06, relaxed": -11.5}, {"member": "In:Ga:Sn:Zn = 2:1:1:2, in cells of 145 atoms, cooled at 30 K/ps", "note": "6 cells have it, and the standard error is about 0.5.", "r²SCAN": -12.0, "HSE06": -12.5, "DD-PBE0": -12.6, "HISS": -13.5, "HSE06, relaxed": -12.5}], "agreement": {"margin": 0.76, "all methods": {"on_each_member's_sign": {"agree": 2, "disagree": 0}, "on_each_pair's_order": {"agree": 0, "disagree": 0, "too_close_to_tell": 1}}, "HSE06 against r²SCAN": {"on_each_member's_sign": {"agree": 2, "disagree": 0}, "on_each_pair's_order": {"agree": 0, "disagree": 0, "too_close_to_tell": 1}, "mean_difference": -0.25, "mean_absolute_difference_as_percent_of_the_mean_size": 2.1, "mean_absolute_difference_in_changes_between_members_as_percent_of_their_mean_size": null}, "DD-PBE0 against r²SCAN": {"on_each_member's_sign": {"agree": 2, "disagree": 0}, "on_each_pair's_order": {"agree": 0, "disagree": 0, "too_close_to_tell": 1}, "mean_difference": -0.3, "mean_absolute_difference_as_percent_of_the_mean_size": 2.5, "mean_absolute_difference_in_changes_between_members_as_percent_of_their_mean_size": null}, "HISS against r²SCAN": {"on_each_member's_sign": {"agree": 2, "disagree": 0}, "on_each_pair's_order": {"agree": 0, "disagree": 0, "too_close_to_tell": 1}, "mean_difference": -0.9, "mean_absolute_difference_as_percent_of_the_mean_size": 7.6, "mean_absolute_difference_in_changes_between_members_as_percent_of_their_mean_size": null}, "HSE06, relaxed against r²SCAN": {"on_each_member's_sign": {"agree": 2, "disagree": 0}, "on_each_pair's_order": {"agree": 0, "disagree": 0, "too_close_to_tell": 1}, "mean_difference": -0.2, "mean_absolute_difference_as_percent_of_the_mean_size": 2.5, "mean_absolute_difference_in_changes_between_members_as_percent_of_their_mean_size": null}}}]}